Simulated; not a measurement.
{"formula": "ScIn4Cl7", "space_group": "C2/m", "property": "electric field gradients and quadrupole couplings", "method": {"name": "r²SCAN+rVV10", "program": "dft", "known_error": "In our tests on 74 crystals, 83 quadrupole couplings of various elements lay typically 10% from the measured ones, and within 25% four times in five, though small ones can be far off."}, "notes": ["The gradients are for atoms at rest. Vzz is the tensor's principal value of largest size. A coupling is the size of eQVzz/h, for the isotope's tabulated quadrupole moment Q (Stone, IAEA, INDC(NDS)-0833, 2021). A site's number counts its element's sites in the structure's order.", "Spin–orbit coupling is left out, which can move the gradients at and beside In. In our tests it moved some heavy elements' by next to nothing, and Bi's in Bi₂Se₃ by over half.", "The remaining notes are on the crystal's structure and ground state.", "The gap of a halide in r²SCAN+rVV10 is typically 25 to 35% too narrow, by our tests."], "caution": "Some of these results are doubtful; see the notes after them.", "values": {"sites": {"Sc": {"Vzz_1e21_V_per_m2": 3.27, "asymmetry": 0.42, "isotope": "45Sc", "quadrupole_coupling_size_MHz": 17.4, "highest_NQR_line_MHz": 3.66}, "In1": {"Vzz_1e21_V_per_m2": 5.35, "asymmetry": 0.49, "isotope": "115In", "quadrupole_coupling_size_MHz": 99.9, "highest_NQR_line_MHz": 16.3}, "In2": {"Vzz_1e21_V_per_m2": -8.91, "asymmetry": 0.26, "isotope": "115In", "quadrupole_coupling_size_MHz": 166, "highest_NQR_line_MHz": 27.6}, "Cl1": {"Vzz_1e21_V_per_m2": 8.31, "asymmetry": 0.32, "Vzz_axis": "along b (towards a neighbouring Sc)", "isotope": "35Cl", "quadrupole_coupling_size_MHz": 16.4, "highest_NQR_line_MHz": 8.34}, "Cl2": {"Vzz_1e21_V_per_m2": -3.92, "asymmetry": 0.94, "Vzz_axis": "at 88° to its shortest bond (to Sc)", "isotope": "35Cl", "quadrupole_coupling_size_MHz": 7.74, "highest_NQR_line_MHz": 4.41}, "Cl3": {"Vzz_1e21_V_per_m2": -3.9, "asymmetry": 0.6, "Vzz_axis": "at 87° to its shortest bond (to Sc)", "isotope": "35Cl", "quadrupole_coupling_size_MHz": 7.7, "highest_NQR_line_MHz": 4.07}, "Cl4": {"Vzz_1e21_V_per_m2": 2.06, "asymmetry": 0.02, "Vzz_axis": "at 13° to its shortest bond (to In)", "isotope": "35Cl", "quadrupole_coupling_size_MHz": 4.07, "highest_NQR_line_MHz": 2.04}}}, "structure": {"cell": {"a": 19.827, "b": 5.031, "c": 7.133, "beta": 105.82}, "sites": [["Sc", "2a", 0, 0, 0], ["In", "4i", 0.3075, 0, 0.7732], ["In", "4i", 0.4195, 0, 0.3696], ["Cl", "2b", 0, 0.5, 0], ["Cl", "4i", 0.0761, 0, 0.3369], ["Cl", "4i", 0.1083, 0, 0.8878], ["Cl", "4i", 0.2769, 0, 0.3449]], "relaxed_in": "r²SCAN+rVV10", "starting_structure": "a calculated one from the Alexandria database"}, "ground_state": {"method": "r²SCAN+rVV10", "program": "dft", "energy_above_hull_meV_per_atom": 32, "magnetic_order": "none"}, "notes_on_the_results": {"notes": ["By Löwdin's projections, Cl1's p orbital along the axis of Vzz holds 1.74 electrons, and the two across it 1.86 each on average; Cl2's p orbital along the axis of Vzz holds 1.87 electrons, and the two across it 1.80 each on average; Cl3's p orbital along the axis of Vzz holds 1.85 electrons, and the two across it 1.79 each on average. These counts move charge from anions to cations, so they compare only between sites with like neighbours, and to about 0.03 electron. In our tests an imbalance of under 0.2 electron followed the gradient poorly.", "Where the asymmetry is near 1, Vzz's sign and axis say little."]}, "run_times": {"this_property": ["r²SCAN+rVV10 single point with electric field gradients (12 atoms, 120 k-points): 12 s on 16 vCPUs (Intel Xeon).", "r²SCAN+rVV10 single point (12 atoms, 120 k-points): 24 s on 16 vCPUs (Intel Xeon).", "Together these used 9.6 vCPU-minutes."]}}